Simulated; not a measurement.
{"formula": "PuSn2Sb", "space_group": "P4/mmm", "property": "Mössbauer parameters", "of": {"nucleus": "119Sn"}, "method": {"name": "r²SCAN+rVV10", "program": "dft", "known_error": "In our tests its isomer shifts missed 27 measured ones by 0.12 mm/s on average, and its splittings were typically a quarter off, and too large for tin(II)."}, "notes": ["The parameters are for atoms at rest. Velocities are for the γ ray of 23.87 keV. The splitting has the sign of eQVzz, for the excited level's tabulated quadrupole moment Q of −132 mb (Stone, IAEA, INDC(NDS)-0833, 2021).", "The hyperfine field rests on the calculated magnetic order, leaves out its orbital and dipolar parts, and isn't given as a value. At Sb in Pd₂MnSb it was 15% too large (Phys. Rev. C 13, OSTI 7362589).", "The isomer shift is against CaSnO₃ or SnO₂, from the density at the nucleus by a straight line that is fitted to the measured shifts of 27 sites. How well it ranks similar crystals hasn't been tested.", "Spin–orbit coupling is left out, which can move the gradients at and beside Pu, Sn and Sb. In our tests it moved some heavy elements' by next to nothing, and Bi's in Bi₂Se₃ by over half.", "The gradients are those of the magnetic state, whose order, uneven filling of the orbitals or slight distortion can give a site a gradient or an asymmetry that the structure's symmetry forbids.", "A range runs over a site's atoms, which the magnetic state makes differ.", "The remaining notes are on the crystal's structure and ground state.", "A partly filled 5f shell has several states in r²SCAN, and a calculation can end in one that is up to 0.1 eV per atom above the lowest, with another gap and another ranking of the magnetic orders. In our tests, r²SCAN's volumes for metals with moments on plutonium ran from 6% too small to 10% too large.", "The ground state's moments on plutonium are the spins alone, without the orbital moments that spin–orbit coupling brings. The real moments on plutonium, and their order, may be quite different, and in many such metals they vanish.", "DFT can miss strong correlation in the 5f bands of plutonium, so the real states at the Fermi level may be quite different.", "r²SCAN+rVV10 can give a metal moments that are too large, or that the real one lacks, and can choose the wrong order."], "caution": "The crystal's structure or ground state is in some doubt; see the notes after the results.", "values": {"sites": {"Sn": {"isomer_shift_mm_per_s": 2.44, "quadrupole_splitting_mm_per_s": {"from": -1.56, "to": -1.43}, "Vzz_1e21_V_per_m2": {"from": 17.0, "to": 18.6}, "asymmetry": {"from": 0.22, "to": 0.29}, "Vzz_axis": "at right angles to c", "contact_hyperfine_field_T": null}}}, "structure": {"cell": {"a": 4.563, "c": 4.873}, "sites": [["Pu", "1a", 0, 0, 0], ["Sn", "2e", 0, 0.5, 0.5], ["Sb", "1c", 0.5, 0.5, 0]], "relaxed_in": "r²SCAN+rVV10", "starting_structure": "a calculated one from the Alexandria database"}, "ground_state": {"method": "r²SCAN+rVV10", "program": "dft", "energy_above_hull_meV_per_atom": 11, "magnetic_order": "antiferromagnetic"}, "notes_on_the_results": {"notes": ["At Sn the calculation gives a contact hyperfine field of size 0.0 to 21.7 T.", "By Löwdin's projections, Sn's valence shell holds 1.42 s and 2.40 p electrons, of which the p orbital along the axis of Vzz holds 0.69 electrons, and the two across it 0.85 each on average. These counts move charge from anions to cations, so they compare only between sites with like neighbours, and to about 0.03 electron. In our tests an imbalance of under 0.2 electron followed the gradient poorly. In a few test crystals an s electron was worth about +3.6 mm/s of shift, and a p electron −0.4.", "The remaining notes are on the crystal's structure and ground state.", "In its magnetic order, a distortion strains the crystal by up to 0.9%, which is averaged out in the structure that is given.", "Spin–orbit coupling takes the ground state's density of states at the Fermi level from 0.68 to 0.88 per eV per atom. So large a change may come from a sharp peak, and is then unreliable."]}, "run_times": {"this_property": ["r²SCAN+rVV10 single point with electric field gradients, 2 runs (8 atoms, spin-polarised): 52 s (900 k-points) and 72 s (2,002 k-points) on 16 vCPUs.", "r²SCAN+rVV10 single point (8 atoms, 448 k-points, spin-polarised): 40 s on 16 vCPUs (AMD EPYC).", "Together these used 44 vCPU-minutes."]}}